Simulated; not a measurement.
{"formula": "Mg2TeS", "space_group": "I-42d", "property": "surface energy and band edges", "of": {"face": "(0 0 1)", "termination": "half a plane of Mg, with TeS at 1.50 Å beneath it as cut"}, "method": {"name": "r²SCAN+rVV10 on a slab, with HSE06 for the band edges that are marked so", "program": "dft", "known_error": "In our tests on ten faces, ionisation energies were on average 0.4 eV off in HSE06 and 0.8 in r²SCAN, and up to 1.1 and 1.7 too low (MgO), and seven faces' affinities 0.3 and 0.4 eV off on average, and up to 0.9 and 1.2; the surface energy is untested."}, "notes": ["The band edges are the crystal's own, and leave out the face's states in the gap.", "The cut leaves half of one plane on each side, and a face that ends in a whole plane can have very different values.", "The cut breaks 5.5 Mg–S (2.47 Å) and 5.5 Mg–Te (2.77 Å) bonds per nm², for the two new faces together.", "The slab is bare and stoichiometric. A learned potential (PET-OMat) chose its cut and starting positions, from which r²SCAN+rVV10 relaxed it, with its middle held. A reconstruction may have been missed.", "The remaining notes are on the crystal's structure and ground state.", "The gap in r²SCAN+rVV10 is typically 20 to 30% too narrow, by our tests.", "With spin–orbit coupling a gap in r²SCAN+rVV10 is usually too narrow, so it needn't be nearer the real one than the gap without."], "caution": "Some of these results are doubtful; see the notes after them.", "structure": {"cell": {"a": 6.052, "c": 11.97}, "sites": [["Mg", "8d", 0.2935, 0.25, 0.125], ["Te", "4a", 0, 0, 0], ["S", "4b", 0, 0, 0.5]], "relaxed_in": "r²SCAN+rVV10", "starting_structure": "a calculated one from the Alexandria database", "slab": {"atoms": 32, "thickness_A": 23.9, "surface_cell": {"a": 6.05, "b": 6.05, "gamma": 90.0}}}, "values": {"surface_energy_J_per_m2": 0.79, "ionisation_energy_eV": 6.48, "electron_affinity_eV": 3.37, "ionisation_energy_hse06_eV": 6.74, "electron_affinity_hse06_eV": 3.34, "gap_at_face_eV": 2.69, "filled_surface_states_above_valence_top_eV": 0.24, "empty_surface_states_below_conduction_bottom_eV": 0.18, "tensile_surface_stress_averaged_over_directions_N_per_m": -0.3, "outer_atoms_move_out_from_slab_middle_A": {"Mg": -1.55}}, "ground_state": {"method": "r²SCAN+rVV10", "program": "dft", "energy_above_hull_meV_per_atom": 55, "magnetic_order": "none"}, "notes_on_the_results": {"notes": ["Relaxing moves Mg atoms by up to 1.7 Å, so the values are of a face that has rearranged, and may no longer end as it was cut.", "The values leave out spin–orbit coupling, which takes the crystal's gap from 3.11 to 3.00 eV, and can move both band edges.", "The remaining notes are on the crystal's structure and ground state.", "Learned potentials relaxed some other structures of this formula and put them higher, and DFT didn't calculate them, so one may still be lower."]}, "run_times": {"this_property": ["The learned potential PET-OMat, first guess at the structure, which DFT may not use (8 atoms): 7 s on 4 vCPUs (Intel Xeon).", "The learned potential PET-OMat, screening and relaxations of candidate slabs, 4 runs (at most 128 atoms): from 32 s (1 face) to 5.5 min (13 faces) on 16 vCPUs, summing to 7.7 min.", "r²SCAN+rVV10 relaxation in a fixed cell (24 atoms, 9 k-points, cell with vacuum, 4 steps): 48 s on 4 vCPUs (Intel Xeon 6975P-C).", "r²SCAN+rVV10 single point, 2 runs: 23 s (8 atoms, 54 k-points) and 47 s (24 atoms, 9 k-points, cell with vacuum) on 4 vCPUs.", "r²SCAN+rVV10 relaxation in a fixed cell, 7 runs (cell with vacuum): from 16 s (24 atoms, 9 k-points, 5 steps) to 70 s (64 atoms, 6 k-points, 6 steps) on 16 vCPUs (AMD EPYC), summing to 4.9 min.", "r²SCAN+rVV10 single point, 9 runs (cell with vacuum): from 12 s (24 atoms, 16 k-points) to 47 s (64 atoms, 6 k-points) on 16 vCPUs (AMD EPYC), summing to 4.2 min.", "r²SCAN+rVV10 single point, 6 runs: from 12 s (8 atoms, 80 k-points) to 35 s (48 atoms, 2 k-points, cell with vacuum) on 4 vCPUs, summing to 2.2 min.", "r²SCAN+rVV10 single point with band energies, 4 runs (cell with vacuum): from 36 s (32 atoms, 16 k-points, bands at 16 k-points) to 1.9 min (64 atoms, 6 k-points, bands at 17 k-points) on 16 vCPUs (AMD EPYC), summing to 5.0 min.", "r²SCAN+rVV10 single point with band energies, 2 runs (8 atoms, bands at 1 k-point): 7 s (3×3×3 k-mesh) and 7 s (32 k-points) on 4 vCPUs (AMD EPYC).", "HSE06 single point with band energies (8 atoms, 3×3×3 k-mesh, bands at 2 k-points): 9 s on 16 vCPUs (AMD EPYC).", "HSE06 single point, 4 runs (cell with vacuum): from 27 s (24 atoms, 4 k-points) to 1.9 min (48 atoms, 4 k-points) on 16 vCPUs (AMD EPYC), summing to 3.9 min.", "Together these used 7.2 vCPU-hours.", "These runs were for 4 cuts of its faces together."]}}